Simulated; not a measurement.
{"formula": "BaCaAu2Ga2", "space_group": "P-3m1", "property": "relaxed structure and formation energy", "method": {"name": "r²SCAN", "program": "our DFT code", "known_error": "On alloys and other crystals with few anions or none in our tests, it missed measured formation enthalpies by 0.05 eV per atom and volumes by 1.5% on average. Its competing phases and elements may have used any of our builds. Put on one zero, their energies agreed within 0.13 meV per atom in nine of ten, but about one magnetic run in fifty ended in another state."}, "notes": ["A learned potential took the relaxation's first steps, and DFT finished it. No distortion of lower symmetry was looked for, except any that an order of spins or orbitals brings, so the crystal may be unstable against one.", "The values with spin–orbit coupling rest on a further run, with no atom moved. All the others leave it out. In our tests on six compounds, our DFT code and VASP differed by 0.01 eV per atom on average in the coupling's effect on the formation energy.", "The hull is built from a list of measured and predicted phases of these elements, in the same method. Most of those were relaxed by a learned potential and then loosely by DFT, which in a few left the potential's cell as it was.", "In our tests the cohesive energies of 22 transition metals missed by 0.4 eV per atom on average, and a compound carries its elements' errors in proportion.", "The states at the Fermi level are averaged over about 0.1 eV.", "The formation energy is relative to bcc Ba, fcc Ca, fcc Au and α-Ga.", "Our list of phases has no other structure of this formula, so none was compared."], "structure": {"cell": {"a": 4.6, "c": 8.102}, "sites": [["Ba", "1a", 0, 0, 0], ["Ca", "1b", 0, 0, 0.5], ["Au", "2d", "1/3", "2/3", 0.3006], ["Ga", "2d", "1/3", "2/3", 0.6996]], "relaxed_in": "r²SCAN", "before_relaxation": {"source": "a calculated one from the Alexandria database", "space_group": "P-3m1", "cell": {"a": 4.656, "c": 8.102}, "sites": [["Ba", "1a", 0, 0, 0], ["Ca", "1b", 0, 0, 0.5], ["Au", "2d", "1/3", "2/3", 0.2998], ["Ga", "2d", "1/3", "2/3", 0.7006]]}}, "values": {"formation_energy_eV_per_atom": -0.715, "energy_above_hull_meV_per_atom": 42, "cohesive_energy_eV_per_atom": 3.49, "band_gap_eV": 0.0, "states_at_fermi_level_per_eV_per_atom": 0.73, "unenhanced_sommerfeld_coefficient_mJ_per_K2_per_mol_of_atoms": 1.71, "density_g_per_cm3": 7.95, "volume_Å3_per_atom": 24.75, "magnetic_order": "none", "formation_energy_with_spin_orbit_eV_per_atom": -0.731, "band_gap_with_spin_orbit_eV": 0.0, "states_at_fermi_level_with_spin_orbit_per_eV_per_atom": 0.77, "dimensions_of_bonding": 3, "is_polar": false, "nearest_neighbours_Å": {"Au–Ga": 2.66, "Ca–Au": 3.11, "Ba–Ga": 3.6}, "neighbours": {"Ba": "6 Ga at 3.60 Å and 6 Au at 3.60 Å", "Ca": "6 Au at 3.11 Å and 6 Ga at 3.11 Å", "Au": "4 Ga (3 at 2.66 and 1 at 3.23 Å), 3 Ca at 3.11 Å and 3 Ba at 3.60 Å", "Ga": "4 Au (3 at 2.66 and 1 at 3.23 Å), 3 Ca at 3.11 Å and 3 Ba at 3.60 Å"}, "lowest_mixture_of_other_formulas": [{"formula": "BaAuGa", "space_group": "P2_13", "share_of_atoms": 0.5, "formation_energy_eV_per_atom": -0.738, "structure_is_from": "OQMD"}, {"formula": "CaAuGa", "space_group": "Imm2", "share_of_atoms": 0.5, "formation_energy_eV_per_atom": -0.776, "structure_is_by_analogy": true}], "energy_above_that_mixture_meV_per_atom": 42}, "notes_on_the_results": {"notes": ["The CaAuGa in the mixture lies 7 meV per atom below a measured form, which is in space group Pnma (COD 1510615).", "No lower state came from starting with parallel or opposed spins. The first, coarse run had moments, which died in the relaxation."]}, "run_times": {"relaxation_and_ground_state": ["The learned potential PET-MAD, first guess at the structure, which DFT may not use (6 atoms): 14 s on 4 vCPUs (AMD EPYC).", "Our DFT code, r²SCAN single point, 10 runs: from 8 s (6 atoms, 243 k-points, light settings) to 30 s (12 atoms, 144 k-points, spin-polarised, light settings) on 4 vCPUs (AMD EPYC), summing to 2.5 min.", "Our DFT code, r²SCAN single point, 2 runs (12 atoms, 144 k-points, spin-polarised, light settings): 15 to 20 s each on 16 vCPUs (AMD EPYC).", "Our DFT code, r²SCAN relaxation, 2 runs (6 atoms, 5 steps): 10 s (726 k-points) and 12 s (320 k-points, spin-polarised) on 16 vCPUs (AMD EPYC).", "Our DFT code, r²SCAN single point with band energies (6 atoms, 375 k-points, bands at 178 k-points): 25 s on 4 vCPUs (AMD EPYC).", "Our DFT code, r²SCAN single point with density of states (6 atoms, 196 k-points, 1,568-point k-mesh for the density of states): 15 s on 4 vCPUs (AMD EPYC).", "Our DFT code, r²SCAN+SOC single point with density of states (6 atoms, 196 k-points, 1,568-point k-mesh for the density of states): 23 s on 16 vCPUs (AMD EPYC).", "Together these used 35 vCPU-minutes."]}}